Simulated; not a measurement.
{"series": "recombinative desorption, as the site changes (reaction: Cl* + H* → HCl(g); crystal: Si; face: (001)-2×1; cover of the other sites: H; a guest atom: with one Sn atom just under the site)", "what_changes": "the site", "about": "These values are gathered from the members' own records, and the series may have further members that aren't given here. A pair of members is compared in the methods that have both. The methods disagree on it if two put it in opposite orders, each by more than any stated margin, and it's otherwise too close to tell if one is within that margin. Signs are counted likewise. A percentage is null where the mean size is within the margin. Agreement between methods doesn't show that they're right.", "quantities": [{"quantity": "the largest rise on the whole way from the reactants to the products, any desorption included, in eV", "methods_and_checks": ["Plane-wave PAW DFT on slabs in the DFT code, with no zero-point terms. A learned potential proposed the structures, r²SCAN+rVV10 converged them, and any other method is a single point on those. This sort of step missed our check against measurements. Against 6 measured barriers to the desorption of H₂ from Si, Ge and diamond, and of HCl and HBr from Ge, with zero-point terms added and the lowest of our mechanisms for each, r²SCAN+rVV10 was off by 0.33 eV on average (15% of their mean size), and too high in 4. On the same structures the error was 0.34 eV (15%) in HSE06-D3(BJ), 0.43 eV (19%) in rev-vdW-DF2, 0.49 eV (21%) in RPBE. Of 8 differences over 0.3 eV between those cases, r²SCAN+rVV10 had the right sign in 8, and was off by 0.63 eV (39%) on average. Most of the references rest on desorption peaks with an assumed prefactor, and are uncertain by about 15%. The largest misses, on diamond, are each for one mechanism. RPBE has no dispersion term, so can put a state that dispersion binds, as it does a large adsorbed molecule, far too high. The methods' agreement is therefore also counted without it."], "members": [{"member": "at neighbouring atoms of two dimers in one row (Si–Cl and Si–H)", "note": "Its own record lists a doubt.", "r²SCAN+rVV10": 3.14, "HSE06-D3(BJ)": 3.14, "rev-vdW-DF2": 3.08, "RPBE": 2.78}, {"member": "at the two atoms of one dimer (Si–Cl and Si–H)", "note": "No saddle was found.", "r²SCAN+rVV10": 2.97, "HSE06-D3(BJ)": 2.93, "rev-vdW-DF2": 2.71, "RPBE": 2.39}], "agreement": {"margin": 0.03, "all methods but RPBE": {"on_each_member's_sign": {"agree": 2, "disagree": 0}, "on_each_pair's_order": {"agree": 1, "disagree": 0}}, "all methods": {"on_each_member's_sign": {"agree": 2, "disagree": 0}, "on_each_pair's_order": {"agree": 1, "disagree": 0}}, "HSE06-D3(BJ) against r²SCAN+rVV10": {"on_each_member's_sign": {"agree": 2, "disagree": 0}, "on_each_pair's_order": {"agree": 1, "disagree": 0}, "mean_difference": -0.02, "mean_absolute_difference_as_percent_of_the_mean_size": 0.7, "mean_absolute_difference_in_changes_between_members_as_percent_of_their_mean_size": 23.5}, "rev-vdW-DF2 against r²SCAN+rVV10": {"on_each_member's_sign": {"agree": 2, "disagree": 0}, "on_each_pair's_order": {"agree": 1, "disagree": 0}, "mean_difference": -0.16, "mean_absolute_difference_as_percent_of_the_mean_size": 5.2, "mean_absolute_difference_in_changes_between_members_as_percent_of_their_mean_size": 117.6}, "RPBE against r²SCAN+rVV10": {"on_each_member's_sign": {"agree": 2, "disagree": 0}, "on_each_pair's_order": {"agree": 1, "disagree": 0}, "mean_difference": -0.47, "mean_absolute_difference_as_percent_of_the_mean_size": 15.4, "mean_absolute_difference_in_changes_between_members_as_percent_of_their_mean_size": 129.4}}}, {"quantity": "the reaction energy, in eV", "methods_and_checks": ["Plane-wave PAW DFT on slabs in the DFT code, with no zero-point terms. A learned potential proposed the structures, r²SCAN+rVV10 converged them, and any other method is a single point on those. This sort of step missed our check against measurements. Against 6 measured barriers to the desorption of H₂ from Si, Ge and diamond, and of HCl and HBr from Ge, with zero-point terms added and the lowest of our mechanisms for each, r²SCAN+rVV10 was off by 0.33 eV on average (15% of their mean size), and too high in 4. On the same structures the error was 0.34 eV (15%) in HSE06-D3(BJ), 0.43 eV (19%) in rev-vdW-DF2, 0.49 eV (21%) in RPBE. Of 8 differences over 0.3 eV between those cases, r²SCAN+rVV10 had the right sign in 8, and was off by 0.63 eV (39%) on average. Most of the references rest on desorption peaks with an assumed prefactor, and are uncertain by about 15%. The largest misses, on diamond, are each for one mechanism. RPBE has no dispersion term, so can put a state that dispersion binds, as it does a large adsorbed molecule, far too high. The methods' agreement is therefore also counted without it."], "members": [{"member": "at neighbouring atoms of two dimers in one row (Si–Cl and Si–H)", "note": "Its own record lists a doubt.", "r²SCAN+rVV10": 3.14, "HSE06-D3(BJ)": 3.14, "rev-vdW-DF2": 3.08, "RPBE": 2.74}, {"member": "at the two atoms of one dimer (Si–Cl and Si–H)", "r²SCAN+rVV10": 2.97, "HSE06-D3(BJ)": 2.93, "rev-vdW-DF2": 2.71, "RPBE": 2.39}], "agreement": {"margin": 0.03, "all methods but RPBE": {"on_each_member's_sign": {"agree": 2, "disagree": 0}, "on_each_pair's_order": {"agree": 1, "disagree": 0}}, "all methods": {"on_each_member's_sign": {"agree": 2, "disagree": 0}, "on_each_pair's_order": {"agree": 1, "disagree": 0}}, "HSE06-D3(BJ) against r²SCAN+rVV10": {"on_each_member's_sign": {"agree": 2, "disagree": 0}, "on_each_pair's_order": {"agree": 1, "disagree": 0}, "mean_difference": -0.02, "mean_absolute_difference_as_percent_of_the_mean_size": 0.7, "mean_absolute_difference_in_changes_between_members_as_percent_of_their_mean_size": 23.5}, "rev-vdW-DF2 against r²SCAN+rVV10": {"on_each_member's_sign": {"agree": 2, "disagree": 0}, "on_each_pair's_order": {"agree": 1, "disagree": 0}, "mean_difference": -0.16, "mean_absolute_difference_as_percent_of_the_mean_size": 5.2, "mean_absolute_difference_in_changes_between_members_as_percent_of_their_mean_size": 117.6}, "RPBE against r²SCAN+rVV10": {"on_each_member's_sign": {"agree": 2, "disagree": 0}, "on_each_pair's_order": {"agree": 1, "disagree": 0}, "mean_difference": -0.49, "mean_absolute_difference_as_percent_of_the_mean_size": 16.0, "mean_absolute_difference_in_changes_between_members_as_percent_of_their_mean_size": 105.9}}}]}